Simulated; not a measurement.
{"formula": "Ca2MgP2", "space_group": "Cmc2_1", "property": "band gap", "method": {"name": "HSE06, without phonons or spin–orbit coupling, but for the values that name the coupling", "program": "dft", "known_error": "In our tests on 150 semiconductors to which it gave 1 to 4 eV, HSE06 missed the measured gap by 0.3 eV on average, and was up to about 1 eV too narrow in ionic ones."}, "notes": ["HSE06's band edges were sought on its k-mesh, at points where the ground state's bands lie at or near their edges, and where its own levels pointed to a narrower gap. So a place that symmetry doesn't fix is usually taken from those bands, and is only rough.", "Coordinates of k are in the reciprocal axes of the conventional cell."], "values": {"band_gap_eV": 2.13, "gap_type": "indirect", "valence_top_at": "near k = (0.06, 0, 0)", "conduction_bottom_at": "zone-boundary point k = (0, 1, 0)", "least_direct_gap_eV": 2.39, "least_direct_gap_at": "zone-boundary point k = (0, 1, 0)", "band_gap_with_spin_orbit_eV": 2.11}, "structure": {"cell": {"a": 4.175, "b": 15.83, "c": 7.132}, "sites": [["Ca", "4a", 0, 0.0371, 0], ["Ca", "4a", 0, 0.2021, 0.3394], ["Mg", "4a", 0, 0.4029, 0.1541], ["P", "4a", 0, 0.1757, 0.7454], ["P", "4a", 0, 0.44, 0.7952]], "relaxed_in": "r²SCAN", "starting_structure": "a calculated one, made by putting other elements into a structure from the Materials Project or the Crystallography Open Database and relaxing it with the learned potential PET-OMat"}, "ground_state": {"method": "r²SCAN", "program": "dft", "energy_above_hull_meV_per_atom": 0, "band_gap_eV": 1.76, "magnetic_order": "none"}, "notes_on_the_results": {"notes": ["The gap with spin–orbit coupling is HSE06's, less the 0.02 eV that the coupling takes from the gap in r²SCAN on this structure."]}, "run_times": {"this_property": ["HSE06 single point with band energies (10 atoms, 48 k-points, bands at 3 k-points): 25 s on 16 vCPUs (AMD EPYC).", "r²SCAN+SOC single point with band energies (10 atoms, 48 k-points, with a search for the band edges over many further k-points): 47 s on 16 vCPUs (AMD EPYC).", "Together these used 19 vCPU-minutes.", "Of these, the runs added for a study of the band edges with spin–orbit coupling (methods run: r²SCAN+SOC) used 13 vCPU-minutes.", "A calculation may also rest on runs that weren't added for it."]}}